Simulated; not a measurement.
{"formula": "Ba2TbTaO6", "space_group": "Fm-3m", "property": "refractive index and optical absorption", "method": {"name": "r²SCAN by independent particles, moved to HSE06's gap, without excitons, local fields, phonons or spin–orbit coupling", "program": "our DFT code", "known_error": "We have no test with 4f electrons held in the core, and in our tests on 54 other crystals with direct gaps over 1.2 eV, it missed the refractive index measured below the gap by 3% on average."}, "notes": ["The 4f electrons of Tb are held in the core, so every transition from or to them is missing, and the real crystal can absorb light below these onsets.", "The onsets share the error of HSE06's gap. In our tests on 35 oxides of early transition metals to which it gave over 4 eV, HSE06's gap was always wider than the measured one, mostly an edge of absorption, by 1.0 eV on average.", "The remaining notes are on the crystal's structure and ground state.", "Tb is calculated as trivalent, with its 4f electrons held in the core, so their moment and levels are left out. Its PAW file is pslibrary's, regenerated with an added f projector that was set by agreement with VASP.", "Tb's filled 4f level can really lie above the anions' bands, and narrow the gap greatly.", "The gap in r²SCAN is usually too narrow, unless a real 4f level lies inside it.", "With spin–orbit coupling a gap in r²SCAN is usually too narrow, so it needn't be nearer the real one than the gap without.", "The ground state's values with spin–orbit coupling are our DFT code's without it, plus the changes that VASP finds in r²SCAN, since our DFT code can't add it with our PAW files that hold 4f electrons in the core."], "caution": "Some of these results are doubtful; see the notes after them.", "values": {"refractive_index_at_long_wavelengths": 2.01, "electronic_permittivity": 4.05, "refractive_index_at_589_nm": 2.05, "abbe_number": 36, "onset_of_direct_absorption_at_1_per_μm_eV": 5.15, "onset_above_band_gap_eV": 0.2, "onset_of_direct_absorption_at_10_per_μm_eV": 5.44, "direct_absorption_at_589_nm_per_μm": 0, "efficiency_of_an_ideal_solar_cell_0.5_μm_thick_by_direct_absorption_percent": 0.0}, "structure": {"cell": {"a": 8.484}, "sites": [["Ba", "8c", 0.25, 0.25, 0.25], ["Tb", "4a", 0, 0, 0], ["Ta", "4b", 0.5, 0.5, 0.5], ["O", "24e", 0.2651, 0, 0]], "relaxed_in": "r²SCAN", "starting_structure": "a calculated one from the Materials Project"}, "ground_state": {"method": "r²SCAN", "program": "our DFT code", "energy_above_hull_meV_per_atom": 0, "magnetic_order_without_4f_moments": "none"}, "notes_on_the_results": {"notes": ["Every transition is moved up by 0.97 eV, which makes the least direct gap 4.96 eV, as in HSE06. That is also its band gap.", "The transition across r²SCAN's least direct gap, at Γ, is forbidden or nearly so: its Kane energy 2|p|²/m is under 0.01 eV. The first transition at that point whose mean Kane energy is 1 eV or more lies 0.20 eV higher.", "Up to 12 eV, the mean ε₂, smoothed by 0.1 eV, has peaks of 5.7 at 6.9 eV, 5.8 at 7.9 eV and 5.0 at 10.6 eV.", "Spin–orbit coupling, which is left out, narrows the least direct gap by an estimated 0.11 eV, and may move the onsets by as much.", "The remaining notes are on the crystal's structure and ground state.", "The ground state's band edges weren't searched for again with spin–orbit coupling, so its gap with that may be too wide."]}, "run_times": {"this_property": ["Our DFT code, HSE06 single point (10 atoms, 4×4×4 k-mesh): 17 s on 16 vCPUs (Intel Xeon).", "Our DFT code, r²SCAN single point with independent-particle optics (10 atoms, 5×5×5 k-mesh, 93 bands, k·p interpolation between the k-points): 22 s on 4 vCPUs (Intel Xeon).", "Our DFT code, r²SCAN single point with independent-particle optics (10 atoms, 5×5×5 k-mesh, 1 k-point for the optics, 39 empty bands): 6 s on 4 vCPUs (Intel Xeon).", "Together these used 6.4 vCPU-minutes."]}}